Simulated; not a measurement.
{"formula": "AgMg2AlTe4", "space_group": "I-42m", "property": "point defect", "of": {"defect": "V on Mg's site"}, "method": {"name": "DD-RSH-CAM supercell at one k-point, with the atoms held where r²SCAN+rVV10 left them after a search in PBEsol, and corrected for its size", "program": "VASP 6.6.1, with our DFT code for the band gap and the permittivities, and pydefect 0.10.1 for the correction", "known_error": "Only four levels of V to Ni in semiconductors were checked, which were 0.5 eV from measured ones on average and up to 1.2."}, "notes": ["Charges from +3 to −3 were calculated, in a supercell of 48 atoms whose images lie 11.9 Å apart. There, at one mean-value k-point, away from Γ, VASP relaxed 36 defect structures with PBEsol, and then, with r²SCAN+rVV10, the best at each charge that the defect held. A relaxation stops, often at its first step in the second functional, once it is predicted to gain under 4 meV more in the first or 8 meV in the second, and that gain is counted. One that runs out of steps may have up to 50 meV left. The size correction (after Kumagai and Oba) uses a static permittivity of 8.0 to 8.1 by axis.", "Where V has a partly filled d or f shell, its levels are less sure, since its structures and spins come from semilocal functionals, and a hybrid too can misplace such a shell.", "Only the nearest neighbours are listed, so longer bonds may be left out.", "The remaining notes are on the crystal's structure and ground state.", "r²SCAN+rVV10 puts Cu's and Ag's filled d levels too high, so such a compound's gap is typically 0.6 to 1.1 eV too narrow, and can close.", "With spin–orbit coupling a gap in r²SCAN+rVV10 is usually too narrow, so it needn't be nearer the real one than the gap without."], "structure": {"cell": {"a": 6.402, "c": 12.414}, "sites": [["Ag", "2a", 0, 0, 0], ["Mg", "4d", 0, 0.5, 0.25], ["Al", "2b", 0, 0, 0.5], ["Te", "8i", 0.2378, 0.2378, 0.3794]], "relaxed_in": "r²SCAN+rVV10", "starting_structure": "a calculated one from the Alexandria database"}, "values": {"host_band_gap_eV": 3.21, "stable_charges": [1, 0], "transition_levels": [{"charges": "+1/0", "above_valence_band_eV": 0.26, "below_conduction_band_eV": 2.95}]}, "ground_state": {"method": "r²SCAN+rVV10", "program": "our DFT code", "energy_above_hull_meV_per_atom": 6, "magnetic_order": "none"}, "notes_on_the_results": {"notes": ["VASP then ran DD-RSH-CAM on seven of the defect's structures and on the perfect cell, with the atoms held. Those are the states that were stable in r²SCAN or might become so, with any other spin that lay lowest in PBEsol but that neither of the two could hold, and the hybrid hasn't tested any other charge. The valence-band top is the perfect cell's highest level, moved by r²SCAN's step from its k-point to the true top, and the gap of 3.2 eV is DD-RSH-CAM's by our DFT code. These values leave out spin–orbit coupling, which narrows the ground state's gap by 0.19 eV. DD-RSH-CAM's share of exact exchange falls from 100% at short range to 16% at long range, which is the inverse of the crystal's electronic permittivity, and is half way between at 0.4 Å.", "As the Fermi level rises through the gap, the defect's charge goes from +1 to 0. (+1/0) lies 0.26 eV above the valence-band top and 2.95 eV below the conduction-band bottom. No negative state was found to be stable in the gap (though the crossing (0/−1) lies only 0.16 eV inside the conduction band).", "Counting from the valence-band top, the study from r²SCAN+rVV10's energies, in HSE06's gap of 2.7 eV, has (+1/0) at 1.00 eV; (0/−1) at 2.51 eV. That puts (+1/0) 1.68 eV and (0/−1) 0.16 eV below HSE06's conduction-band bottom.", "At a charge of +1, with two unpaired electrons and 89% of the atoms' spin on one V, it has 4 Te at 2.68 Å, where Mg had 4 Te at 2.78 Å. At a charge of 0, with three unpaired electrons and 97% of the atoms' spin on one V, it has 4 Te at 2.75 Å, where Mg had 4 Te at 2.78 Å.", "In DD-RSH-CAM some of the charge is in a band at a charge of +2 and −2, so those are left out."]}, "run_times": {"this_property": ["Our DFT code, r²SCAN DFPT permittivity and Born charges with their ground state (8 atoms, 75 k-points, 7×7×7 k-mesh for the density and further k-points of its own for the field's response): 48 s on 16 vCPUs (AMD EPYC).", "Our DFT code, RPA@r²SCAN dielectric matrix at one q-point with its ground state (8 atoms, 4 k-points, 1,061 empty bands, 150 eV screening cutoff): 29 s on 16 vCPUs (Intel Xeon).", "Our DFT code, DD-RSH-CAM single point (8 atoms, 75 k-points): 40 s on 16 vCPUs (AMD EPYC).", "Our DFT code, DD-RSH-CAM's screened stand-in single point with band energies (8 atoms, 75 k-points, bands at 3 k-points): 88 s on 16 vCPUs (AMD EPYC).", "Our DFT code, r²SCAN single point, 2 runs (8 atoms): 10 s (36 k-points) and 26 s (147 k-points) on 4 vCPUs.", "Our DFT code, r²SCAN single point with band energies, 3 runs (8 atoms): from 5 s (75 k-points, bands at 4 k-points) to 17 s (36 k-points, bands at 39 k-points) on 4 vCPUs (Intel Xeon 6975P-C), summing to 30 s.", "Our DFT code, HSE06 single point with band energies (8 atoms, 75 k-points, bands at 3 k-points): 78 s on 16 vCPUs (AMD EPYC).", "Our DFT code, r²SCAN DFPT Γ-point phonons, permittivity and Born charges with their ground state (8 atoms, 75 k-points, 7×7×7 k-mesh for the density and further k-points of its own for the field's response): 43 s on 16 vCPUs (AMD EPYC).", "pydefect, finite-size charge corrections, 46 runs: 2 to 3 s each on 4 vCPUs, summing to 1.7 min.", "Its runs, timed or not, include those on the perfect crystal, and the semilocal search for the defect's structures."]}}